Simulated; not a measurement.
{"material": "amorphous Nb₀.₆Hf₀.₄O₁.₉₇N₀.₂₂ on GaN", "family": "amorphous insulators on GaN and silicon carbide", "design": {"channel": "GaN", "host": "Nb", "guest": "Hf", "share": 0.4, "nitrogen": 0.1}, "what": "one cell of amorphous Nb₀.₆Hf₀.₄O₁.₉₇N₀.₂₂", "formula": "Hf13Nb19N7O63", "method": "Quenched from the melt with the learned potential PET-MAD, which also gave the vibrations, and relaxed with its cell in r²SCAN (our DFT code). The gap with vibrations is from one snapshot, so its difference from the gap at rest is noisy. A gap is at Γ. It passes over one filled level for every 20 anions, and up to as many empty ones that are spread over fewer than ten atoms. The optical permittivity is from r²SCAN in VASP.", "check_against_measurements": {"summary": "Barriers for holes were compared with 18 photoemission values from three groups, mostly of simple oxides on GaN. A change of insulator within one group's values was 0.63 eV off, against 1.03 eV for predicting no change, but among the metal oxides alone it was hardly better than predicting no change. Barriers for electrons failed the same check (1.6 eV off, no better than no change), and oxynitrides, the interface's own dipole and the other properties are unchecked.", "properties": {"barrier for holes": {"bar": "missed, with an error in a change of 0.63 eV, where 0.5 was allowed and predicting no change gives 1.03", "least_change_taken_as_resolved": "0.65 eV"}}, "failed": {"barrier for electrons": "an error in a change of 1.63 eV, against a bar of 0.50 and 1.60 for predicting no change"}}, "known_limit": "Against 12 measured cases on GaN and SiC, ten of this method's conduction edges were within about 0.8 eV, as often high as low. MgO's was about 3 eV too low, and that of an oxide of Al and Ti 1.5 eV too high. So a change in the barrier for electrons between insulators was no better than predicting none.", "caveats": ["By our own rule, a cell is partly crystallised if its cations' strongest Bragg peak is over half a perfect crystal's. Glassy ones have 0.15 to 0.4 of it, and some lie between.", "The hybrid's gaps of these glasses can miss those of real films by about 2 eV either way. Silica's is 9.9 eV against a measured 8.9 (Afanas'ev and Stesmans, 2000), and MgO's barriers on GaN are 2.3 eV for holes and 0.1 for electrons, against a measured 1.2 and 2.8 (Supardan and colleagues, 2019)."], "quench_ps": 14.1, "partly_crystallised": false, "gap_ev": {"r2scan": 3.072, "hse06": 3.949, "dielectric_dependent_pbe0": 4.419, "dielectric_dependent_pbe0_with_vibrations": 4.125}, "cations": {"Hf": {"anions_around": 6.154, "median_bond_angstrom": 2.121}, "Nb": {"anions_around": 5.263, "median_bond_angstrom": 1.956}}, "largest_force_left_ev_angstrom": 0.054, "structure_from_learned_potential": {"lattice_angstrom": [[11.39, 0.0, 0.0], [0.0, 11.39, 0.0], [0.0, 0.0, 11.39]], "sites_fractional": [["O", 0.9155, 0.1847, 0.3006], ["Hf", 0.7031, 0.5183, 0.5651], ["Nb", 0.9393, 0.336, 0.3932], ["O", 0.0941, 0.3712, 0.3742], ["Hf", 0.7284, 0.8168, 0.6059], ["O", 0.2972, 0.5214, 0.0023], ["O", 0.0877, 0.889, 0.8072], ["Hf", 0.7939, 0.1427, 0.8885], ["O", 0.9018, 0.3067, 0.8399], ["O", 0.6436, 0.5601, 0.4031], ["Nb", 0.3939, 0.7298, 0.2095], ["O", 0.8493, 0.9763, 0.2958], ["O", 0.2883, 0.4389, 0.3032], ["O", 0.9721, 0.5363, 0.7038], ["O", 0.5112, 0.6211, 0.1744], ["Nb", 0.8893, 0.4689, 0.8441], ["O", 0.0117, 0.2215, 0.0508], ["N", 0.8599, 0.9312, 0.5385], ["Nb", 0.3316, 0.8269, 0.4944], ["O", 0.5074, 0.1695, 0.5892], ["O", 0.2753, 0.1993, 0.1906], ["Nb", 0.9478, 0.113, 0.1506], ["O", 0.4497, 0.2087, 0.3645], ["O", 0.2949, 0.2826, 0.5436], ["N", 0.078, 0.5049, 0.1384], ["O", 0.8192, 0.6703, 0.5303], ["O", 0.5787, 0.7942, 0.8345], ["O", 0.9046, 0.8686, 0.9792], ["O", 0.1946, 0.1372, 0.745], ["O", 0.9556, 0.5836, 0.9605], ["Nb", 0.1477, 0.4719, 0.7058], ["Nb", 0.76, 0.8412, 0.9014], ["Nb", 0.3514, 0.1935, 0.0502], ["N", 0.1903, 0.6256, 0.7921], ["O", 0.7391, 0.6755, 0.9261], ["O", 0.6293, 0.6635, 0.6423], ["O", 0.5661, 0.4788, 0.9282], ["Nb", 0.5263, 0.0831, 0.4276], ["O", 0.4346, 0.5953, 0.8075], ["Nb", 0.0718, 0.9046, 0.981], ["O", 0.817, 0.6277, 0.1875], ["O", 0.6544, 0.4443, 0.1918], ["O", 0.5794, 0.0134, 0.2852], ["O", 0.646, 0.8674, 0.0515], ["O", 0.8077, 0.0636, 0.0848], ["Nb", 0.1556, 0.5335, 0.2797], ["Hf", 0.262, 0.9839, 0.7945], ["O", 0.0318, 0.7462, 0.5917], ["O", 0.4032, 0.9849, 0.4665], ["Nb", 0.3241, 0.7094, 0.7482], ["Hf", 0.1401, 0.5855, 0.973], ["O", 0.9658, 0.0935, 0.8644], ["Nb", 0.9869, 0.8835, 0.6605], ["Nb", 0.6436, 0.3808, 0.0429], ["N", 0.8683, 0.4458, 0.5002], ["Nb", 0.4367, 0.3162, 0.6377], ["O", 0.3091, 0.418, 0.7304], ["O", 0.2848, 0.8709, 0.6593], ["Nb", 0.8538, 0.0637, 0.4405], ["O", 0.6752, 0.7785, 0.2802], ["O", 0.6104, 0.9472, 0.5973], ["N", 0.8357, 0.8295, 0.7455], ["O", 0.2002, 0.8212, 0.423], ["O", 0.5507, 0.4214, 0.5872], ["Nb", 0.66, 0.6161, 0.2558], ["Hf", 0.6145, 0.6203, 0.8177], ["O", 0.4095, 0.8412, 0.0987], ["O", 0.0836, 0.3123, 0.688], ["Hf", 0.1269, 0.1737, 0.5763], ["O", 0.4481, 0.0658, 0.0362], ["Nb", 0.9716, 0.5931, 0.528], ["Hf", 0.3921, 0.4251, 0.8976], ["O", 0.2417, 0.668, 0.2248], ["Hf", 0.0794, 0.2323, 0.8654], ["Hf", 0.7048, 0.9343, 0.2009], ["Hf", 0.4966, 0.9122, 0.9484], ["O", 0.685, 0.2316, 0.0015], ["O", 0.7169, 0.1831, 0.7404], ["O", 0.2574, 0.2683, 0.9339], ["O", 0.1361, 0.5251, 0.5544], ["Hf", 0.2795, 0.2678, 0.3572], ["O", 0.4736, 0.2854, 0.7914], ["N", 0.6792, 0.996, 0.8682], ["Nb", 0.9001, 0.5067, 0.1175], ["O", 0.7475, 0.4982, 0.7498], ["N", 0.7999, 0.4372, 0.0001], ["O", 0.1322, 0.7611, 0.0174], ["O", 0.887, 0.4007, 0.2472], ["Hf", 0.5896, 0.0682, 0.7232], ["O", 0.9497, 0.1973, 0.5116], ["O", 0.0853, 0.4288, 0.8763], ["O", 0.3453, 0.8267, 0.8723], ["O", 0.1703, 0.1481, 0.4116], ["O", 0.0468, 0.9851, 0.1323], ["O", 0.2004, 0.0188, 0.9595], ["O", 0.4358, 0.0251, 0.8071], ["O", 0.0761, 0.0074, 0.5986], ["O", 0.4339, 0.7766, 0.3584], ["O", 0.3582, 0.6819, 0.5849], ["O", 0.4578, 0.3217, 0.0448], ["O", 0.7036, 0.1197, 0.4513], ["O", 0.028, 0.6035, 0.3718]]}, "structure_after_r2scan": {"lattice_angstrom": [[11.235, -0.267, 0.153], [-0.267, 11.435, 0.182], [0.153, 0.182, 11.412]], "sites_fractional": [["O", 0.9355, 0.1803, 0.3039], ["Hf", 0.7023, 0.5252, 0.569], ["Nb", 0.9248, 0.3357, 0.4065], ["O", 0.0796, 0.379, 0.3906], ["Hf", 0.7308, 0.8176, 0.6123], ["O", 0.2892, 0.517, 0.0015], ["O", 0.0922, 0.8958, 0.8159], ["Hf", 0.7937, 0.146, 0.8914], ["O", 0.9013, 0.3065, 0.8451], ["O", 0.6448, 0.5574, 0.404], ["Nb", 0.3936, 0.7294, 0.2109], ["O", 0.8507, 0.9752, 0.2965], ["O", 0.2741, 0.4207, 0.283], ["O", 0.9746, 0.5353, 0.6984], ["O", 0.5071, 0.6201, 0.1787], ["Nb", 0.8875, 0.4686, 0.8456], ["O", 0.0139, 0.2269, 0.0508], ["N", 0.8734, 0.9326, 0.5427], ["Nb", 0.3341, 0.8307, 0.492], ["O", 0.5098, 0.1712, 0.5863], ["O", 0.2779, 0.1723, 0.1884], ["Nb", 0.9541, 0.1135, 0.1537], ["O", 0.4663, 0.2159, 0.3536], ["O", 0.2983, 0.2833, 0.5331], ["N", 0.0636, 0.5013, 0.1372], ["O", 0.8226, 0.6774, 0.532], ["O", 0.58, 0.794, 0.8333], ["O", 0.9052, 0.8684, 0.9863], ["O", 0.2065, 0.1496, 0.741], ["O", 0.9512, 0.5803, 0.9563], ["Nb", 0.1517, 0.4816, 0.7006], ["Nb", 0.757, 0.8418, 0.9043], ["Nb", 0.3324, 0.1608, 0.0388], ["N", 0.1913, 0.6316, 0.789], ["O", 0.7267, 0.6793, 0.9408], ["O", 0.628, 0.6647, 0.6479], ["O", 0.559, 0.4694, 0.9291], ["Nb", 0.5357, 0.0912, 0.4235], ["O", 0.4324, 0.5965, 0.8142], ["Nb", 0.0719, 0.9033, 0.9871], ["O", 0.8177, 0.6215, 0.1835], ["O", 0.648, 0.4409, 0.1872], ["O", 0.5878, 0.0148, 0.2868], ["O", 0.6412, 0.8699, 0.0531], ["O", 0.8113, 0.0634, 0.0866], ["Nb", 0.145, 0.5223, 0.275], ["Hf", 0.262, 0.9905, 0.7834], ["O", 0.0373, 0.7497, 0.5955], ["O", 0.4061, 0.9922, 0.4612], ["Nb", 0.3341, 0.7153, 0.7501], ["Hf", 0.1364, 0.5852, 0.9719], ["O", 0.9673, 0.097, 0.8654], ["Nb", 0.9944, 0.884, 0.6625], ["Nb", 0.6221, 0.3661, 0.0465], ["N", 0.8626, 0.4507, 0.5078], ["Nb", 0.4332, 0.3123, 0.6399], ["O", 0.309, 0.4201, 0.726], ["O", 0.2921, 0.8762, 0.6562], ["Nb", 0.8612, 0.0615, 0.4371], ["O", 0.6795, 0.7732, 0.2755], ["O", 0.6179, 0.9472, 0.5953], ["N", 0.8396, 0.829, 0.7506], ["O", 0.2004, 0.8191, 0.4251], ["O", 0.5498, 0.4226, 0.5923], ["Nb", 0.6588, 0.6124, 0.254], ["Hf", 0.613, 0.6172, 0.825], ["O", 0.404, 0.8374, 0.0933], ["O", 0.0841, 0.3185, 0.6843], ["Hf", 0.1308, 0.1844, 0.5747], ["O", 0.4557, 0.0626, 0.0338], ["Nb", 0.9742, 0.5994, 0.5268], ["Hf", 0.3795, 0.4152, 0.9014], ["O", 0.2405, 0.659, 0.2288], ["Hf", 0.0804, 0.2401, 0.8606], ["Hf", 0.7063, 0.934, 0.198], ["Hf", 0.4966, 0.914, 0.9436], ["O", 0.681, 0.2253, 0.0077], ["O", 0.7214, 0.1896, 0.7419], ["O", 0.2486, 0.2719, 0.9353], ["O", 0.1435, 0.5399, 0.55], ["Hf", 0.2922, 0.2579, 0.345], ["O", 0.4637, 0.2816, 0.7925], ["N", 0.6797, 0.9947, 0.8655], ["Nb", 0.8825, 0.491, 0.1203], ["O", 0.746, 0.5055, 0.755], ["N", 0.7866, 0.4342, 0.9954], ["O", 0.1279, 0.7609, 0.0224], ["O", 0.8688, 0.3876, 0.2566], ["Hf", 0.5973, 0.0699, 0.7158], ["O", 0.9485, 0.195, 0.5176], ["O", 0.0842, 0.4336, 0.8721], ["O", 0.3423, 0.8324, 0.87], ["O", 0.1671, 0.1517, 0.4085], ["O", 0.0541, 0.9893, 0.1312], ["O", 0.2185, 0.0295, 0.9596], ["O", 0.4402, 0.0295, 0.8029], ["O", 0.0937, 0.0119, 0.6081], ["O", 0.4353, 0.7845, 0.3541], ["O", 0.3683, 0.6904, 0.5867], ["O", 0.4455, 0.3034, 0.0386], ["O", 0.7137, 0.1262, 0.4508], ["O", 0.0255, 0.6036, 0.3687]]}, "run_times": ["r²SCAN and HSE06 on the channel's crystal in our DFT code (4 atoms): 11 s on 16 vCPUs (Intel Xeon).", "melt, quench and vibrations of the glass with PET-MAD, 6 runs (102 atoms): 1,365 to 2,168 s each on 4 vCPUs (AMD EPYC, Intel Xeon).", "r²SCAN relaxation of the glass in our DFT code, 6 runs (102 atoms): 364 to 1,121 s each on 16 vCPUs (AMD EPYC, Intel Xeon).", "levels of the glass in our DFT code, once with HSE06 and twice with dielectric-dependent PBE0, 6 runs (102 atoms): 673 to 873 s each on 16 vCPUs (Intel Xeon).", "melt and quench of the insulator on the channel with PET-MAD, 10 runs (282 atoms): 550 to 1,756 s each on 16 vCPUs (AMD EPYC, Intel Xeon).", "r²SCAN relaxation of the stack in our DFT code, 10 runs (372 atoms): 500 to 2,485 s each on 16 vCPUs (AMD EPYC, Intel Xeon)."]}